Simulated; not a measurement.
{"formula": "Na4NpO4(OH)3·2H2O", "space_group": "P-1", "property": "large polarons", "method": {"name": "r²SCAN, by Fröhlich's model and Feynman's solution of it, from the band masses, the Born charges and the vibrations at Γ", "program": "dft", "known_error": "In our tests on six simple semiconductors and halides, the electrons' coupling lay within 20% of the value that follows from measurements in five (listed by Devreese, arXiv:cond-mat/0004497) and was half of it in CuCl (whose measured phonon we took from memory), and holes, edges of d or f bands and compounds of Pb, Bi or Po weren't tested."}, "notes": ["Spin–orbit coupling is left out. Where an edge is made of the levels of Np, other than s levels, it can change that carrier's mass severalfold, and the other values change with the mass.", "Masses are in electron masses, at the polar phonons' energy from each band edge, and α is the Fröhlich coupling. The model leaves out short-range forces, which can trap a carrier whatever its α.", "Here k is in the reciprocal vectors of the cell that is given.", "The remaining notes are on the crystal's structure and ground state.", "Where empty 5f levels set the gap, that in r²SCAN can be far narrower than a hybrid functional's, and we haven't tested it against measurement.", "With spin–orbit coupling a gap in r²SCAN is usually too narrow, so it needn't be nearer the real one than the gap without."], "caution": "Some of these results are doubtful; see the notes after them.", "structure": {"cell": {"a": 5.928, "b": 8.036, "c": 10.856, "alpha": 104.14, "beta": 101.1, "gamma": 106.84}, "sites": [["Na", "2i", 0.0256, 0.2208, 0.0933], ["Na", "2i", 0.1124, 0.3536, 0.4235], ["Na", "2i", 0.2895, 0.0331, 0.5843], ["Na", "2i", 0.4461, 0.1589, 0.9243], ["Np", "2i", 0.1353, 0.9136, 0.2485], ["O", "2i", 0.0178, 0.1984, 0.5958], ["O", "2i", 0.0779, 0.9469, 0.7473], ["O", "2i", 0.1112, 0.2741, 0.8964], ["O", "2i", 0.25, 0.5791, 0.6367], ["O", "2i", 0.2561, 0.6343, 0.8827], ["O", "2i", 0.2905, 0.0361, 0.0924], ["O", "2i", 0.3181, 0.4511, 0.2787], ["O", "2i", 0.3533, 0.7806, 0.24], ["O", "2i", 0.3794, 0.1035, 0.3929], ["H", "2i", 0.093, 0.331, 0.629], ["H", "2i", 0.2087, 0.5119, 0.8916], ["H", "2i", 0.2528, 0.6142, 0.7858], ["H", "2i", 0.3517, 0.6859, 0.6213], ["H", "2i", 0.3308, 0.5694, 0.266], ["H", "2i", 0.428, 0.1472, 0.1441], ["H", "2i", 0.4904, 0.4546, 0.3095]], "relaxed_in": "r²SCAN", "starting_structure": "a measured one from the Crystallography Open Database"}, "values": {"electron_frohlich_coupling": null, "electron_polaron_binding_meV": null, "electron_polaron_mass_m_e": null, "hole_frohlich_coupling": null, "hole_polaron_binding_meV": null, "hole_polaron_mass_m_e": null, "mean_longitudinal_polar_phonon_meV": 57}, "ground_state": {"method": "r²SCAN", "program": "dft", "energy_above_hull_meV_per_atom": 1, "magnetic_order": "none"}, "notes_on_the_results": {"notes": ["ε∞ is 2.55 and ε₀ is 5.58, and 1/ε∞ − 1/ε₀, as a mean over directions, is 0.213. The longitudinal polar modes that screen most lie between 24 and 97 meV. One mean stands for them only roughly.", "Electrons, at the zone-boundary point k = (−0.5, 0.5, 0.5): their bands are flat in some direction, so they have no mass, and the model doesn't apply.", "Holes, at the zone-boundary point k = (0, 0, 0.5): the conductivity mass is 8.3, and α uses ⟨√m⟩² = 21, over 2 bands. Summed over the polar modes, α is 15.73, and with a mean phonon of 58 meV the length √(ħ/2mω) is 1.8 Å. The polaron is bound by 1690 meV, and its mass is 9300. The bands' mixing, which is left out, would make the polaron heavier. By direction and band, the masses run from about 4.7 to 210 or more, so one mass stands for them only roughly. The polaron's binding and mass are unsure, since so strongly coupled a carrier may well trap itself and hop, which a large polaron's model doesn't describe. None of these numbers for the holes counts as a value, since in r²SCAN another valley at a point near k = (0.52, −0.43, 0.1), or a flat stretch of the band, lies within 0.05 eV of their edge, and the model leaves that out."]}, "run_times": {"this_property": ["r²SCAN DFPT Γ-point phonons, permittivity and Born charges with their ground state (42 atoms, 40 k-points, 48-point k-mesh for the field's response in a reduced basis): 71 min on 16 vCPUs (AMD EPYC).", "r²SCAN single point with band energies, 4 runs (42 atoms, 24 k-points): from 11 s (bands at 45 k-points) to 94 s (bands at 189 k-points) on 16 vCPUs, summing to 3.2 min.", "Together these used 20 vCPU-hours."]}}